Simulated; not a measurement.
{"formula": "Tl2InTaCl8", "space_group": "P2/m", "property": "band gap", "method": {"name": "HSE06, without phonons or spin–orbit coupling, but for the values that name the coupling", "program": "dft", "known_error": "We have no test on such crystals, and in our tests on other compounds of early transition metals HSE06 was usually wider than the measured gap, mostly an edge of absorption, by 0.4 to 1.0 eV."}, "notes": ["The change that spin–orbit coupling makes to the gap is from HSE06 made self-consistent with it.", "In our tests on five halides of Tl or Pb, HSE06's gap with the coupling was 0.4 to 1.0 eV narrower than the measured one.", "Coordinates of k are in the reciprocal axes of the conventional cell."], "caution": "The crystal's structure or ground state is in some doubt; see the notes after the results.", "values": {"band_gap_eV": 1.35, "gap_type": "direct", "valence_top_at": "zone-boundary point k = (0.5, 0.5, 0)", "conduction_bottom_at": "zone-boundary point k = (0.5, 0.5, 0)", "least_direct_gap_eV": 1.35, "band_gap_with_spin_orbit_eV": 1.32, "least_direct_gap_with_spin_orbit_eV": 1.32}, "structure": {"cell": {"a": 5.784, "b": 8.556, "c": 7.647, "beta": 85.68}, "sites": [["Tl", "2i", 0, 0.2481, 0], ["In", "1g", 0.5, 0, 0.5], ["Ta", "1h", 0.5, 0.5, 0.5], ["Cl", "2m", 0.2036, 0, 0.1986], ["Cl", "2n", 0.3271, 0.5, 0.2312], ["Cl", "4o", 0.2427, 0.302, 0.6082]], "relaxed_in": "r²SCAN+rVV10", "starting_structure": "a calculated one from the Alexandria database"}, "ground_state": {"method": "r²SCAN+rVV10", "program": "dft", "energy_above_hull_meV_per_atom": 111, "band_gap_eV": 0.91, "band_gap_with_spin_orbit_eV": 0.87, "magnetic_order": "none"}, "notes_on_the_results": {"notes": ["The remaining notes are on the crystal's structure and ground state.", "The crystal's strongest bonds, judged by their lengths, formed layers before its relaxation, and now form a three-dimensional network."]}, "run_times": {"this_property": ["HSE06 single point with band energies, 2 runs (12 atoms): 7 s (12 k-points, bands at 1 k-point) and 39 s (40 k-points, bands at 4 k-points) on 16 vCPUs (Intel Xeon).", "HSE06 single point (12 atoms, 40 k-points): 23 s on 16 vCPUs (Intel Xeon).", "HSE06+SOC single point with band energies (12 atoms, 12 k-points, bands at 1 k-point): 76 s on 16 vCPUs (Intel Xeon).", "Together these used 39 vCPU-minutes."]}}